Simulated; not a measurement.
{"formula": "BaSe2", "space_group": "C2/c", "property": "point defect", "of": {"defect": "Ba vacancy"}, "method": {"name": "HSE06 supercell at one k-point, with the atoms held where r²SCAN+rVV10 left them after a search in PBEsol, and corrected for its size", "program": "VASP 6.6.1, with our DFT code for the band gap and the permittivities, and pydefect 0.10.1 for the correction", "known_error": "This sort of defect wasn't checked systematically, but donors' levels deeper than 0.1 eV were 0.3 eV from measured ones on average, and anion vacancies' 0.5 eV."}, "notes": ["Charges from +4 to −2 were calculated, in a supercell of 48 atoms whose images lie 9.9 Å apart. There, at one mean-value k-point, away from Γ, VASP relaxed 20 defect structures with PBEsol, and then, with r²SCAN+rVV10, the best at each charge that the defect held. A relaxation stops, often at its first step in the second functional, once it is predicted to gain under 4 meV more in the first or 8 meV in the second, and that gain is counted. One that runs out of steps may have up to 50 meV left. The size correction (after Kumagai and Oba) uses a static permittivity of 8.4 to 13.5 by axis.", "VASP then ran HSE06 on six of the defect's structures and on the perfect cell, with the atoms held. Those are the states that were stable in r²SCAN or might become so, and the hybrid hasn't tested any other charge. The valence-band top is the perfect cell's highest level, moved by r²SCAN's step from its k-point to the true top, and the gap of 1.6 eV is HSE06's by our DFT code.", "Only the nearest neighbours are listed, so longer bonds may be left out."], "caution": "Some of these results are doubtful; see the notes after them.", "values": {"host_band_gap_eV": 1.64, "stable_charges": [2, 1, -1, -2], "further_charges_may_be_stable": true, "transition_levels": [{"charges": "+2/+1", "above_valence_band_eV": 0.24, "below_conduction_band_eV": 1.4}, {"charges": "+1/-1", "above_valence_band_eV": 0.62, "below_conduction_band_eV": 1.02}, {"charges": "-1/-2", "above_valence_band_eV": 0.81, "below_conduction_band_eV": 0.83}]}, "structure": {"cell": {"a": 9.775, "b": 4.915, "c": 9.314, "beta": 117.87}, "sites": [["Ba", "4e", 0, 0.1279, 0.25], ["Se", "8f", 0.1567, 0.3711, 0.0271]], "relaxed_in": "r²SCAN+rVV10", "starting_structure": "a measured one from the Crystallography Open Database"}, "ground_state": {"method": "r²SCAN+rVV10", "program": "our DFT code", "energy_above_hull_meV_per_atom": 11, "magnetic_order": "none"}, "notes_on_the_results": {"notes": ["As the Fermi level rises through the gap, the defect's charge goes from +2 to +1, then −1, then −2. (+2/+1) lies 0.24 eV above the valence-band top and 1.40 eV below the conduction-band bottom. (+1/−1) lies 0.62 eV above the valence-band top and 1.02 eV below the conduction-band bottom. It takes more than one electron at once (negative U), and there the charge 0 lies 0.13 eV higher. (−1/−2) lies 0.81 eV above the valence-band top and 0.83 eV below the conduction-band bottom.", "Counting from the valence-band top, the study from r²SCAN+rVV10's energies, in the same gap, has (+2/+1) at 0.06 eV; (+1/0) at 0.52 eV; (0/−1) at 0.63 eV; (−1/−2) at 0.96 eV.", "At a charge of −1, with one unpaired electron and 67% of the atoms' spin on five Se, its 8 nearest Se (at first 3.26 to 3.37 Å away) move by up to 0.1 Å outwards and 0.2 Å inwards. At a charge of +1, with one unpaired electron and 71% of the atoms' spin on four Se, one Se atom nearby moves 1.9 Å towards the site, and then has 2 Se at 2.38 to 2.43 Å. At a charge of −2, its 8 nearest Se (at first 3.26 to 3.37 Å away) move by up to 0.1 Å outwards and 0.1 Å inwards. At a charge of +2, one Se atom nearby moves 1.6 Å towards the site, and then has 2 Se at 2.39 to 2.48 Å, while 2 other Se atoms move 0.9 to 1.5 Å towards the site, and 4 atoms have between them formed 2 Se–Se bonds of 2.48 Å.", "That near the valence-band top, and at so high a charge, (+2/+1) may not lie in the gap at all, given the error of the correction for the cell's size.", "The study in r²SCAN has these doubts, which the hybrid hasn't tested. Two or more of the vacancy's holes can bond the anions around it in many ways, and the search began from few of those. In our tests on cations' vacancies a wider one lowered some states by over 1 eV, and changed the stable charges of 25 of 38, mostly by adding a positive one low in the gap. So at the charges that hold that many holes the energy may be too high, and a stable charge or a level may be missing or wrong.", "The remaining notes are on the crystal's structure and ground state.", "At its size, the gap in r²SCAN+rVV10 is typically 20 to 40% too narrow, by our tests, and can be under half the real one."]}, "run_times": {"this_property": ["Our DFT code, r²SCAN single point, 2 runs (6 atoms): 7 s (60 k-points) and 14 s (240 k-points) on 4 vCPUs (AMD EPYC).", "Our DFT code, r²SCAN single point with band energies, 5 runs (6 atoms): from 6 s (60 k-points, bands at 15 k-points) to 15 s (60 k-points, bands at 103 k-points) on 4 vCPUs (AMD EPYC), summing to 53 s.", "Our DFT code, HSE06 single point with band energies (6 atoms, 81 k-points, bands at 7 k-points): 2.0 min on 16 vCPUs (AMD EPYC).", "Our DFT code, r²SCAN DFPT Γ-point phonons, permittivity and Born charges with their ground state (6 atoms, 120 k-points, 800-point k-mesh for the density and further k-points of its own for the field's response): 2.3 min on 16 vCPUs (AMD EPYC).", "pydefect, finite-size charge corrections, 27 runs: 2 to 4 s each on 4 vCPUs, summing to 62 s.", "Its runs, timed or not, include those on the perfect crystal, and the semilocal search for the defect's structures."]}}